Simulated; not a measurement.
{"material": "amorphous SiO₂/largely crystalline HfO₂ with an oxide layer of 50% Al and 50% Ra", "family": "dipole layers between amorphous silica and largely crystalline hafnia", "design": {"dopant": "Ra", "codopant": "Al", "share": 50}, "added_cations_1e14_per_cm2": {"Al": 3.63, "Ra": 3.63}, "method": "Learned potentials made this structure. NEP89 quenched the two films, and PET-MAD relaxed them, and then, with every mass set to 25 u, melted the middle of the stack at 5000 K, held it at 3200 K for 4.5 ps, cooled it to 1400 K in 9 ps and then to 100 K, and relaxed it. r²SCAN at 500 eV (PAW, Γ point, dipole correction) then relaxed it for up to 12 steps, towards 0.12 eV/Å. Atoms tagged 0 stayed where the potentials put them, and those tagged 2 moved as one body. The undoped stacks' and crystalline oxides' values were calculated beforehand in the DFT code, with the same PAW files. A threshold shift is the vacuum step of a blank, which is the same stack with a layer of HfO₂, less this stack's.", "check_against_measurements": "This method missed its check: for six elements, differences between mean shifts were 0.32 V off, where 0.25 was allowed and predicting no change gives 0.44. That supports a large change's direction, and not its size. The other quantities are unchecked. Measured with Al alone, in other stacks: +40 mV for each 10¹⁴/cm² (Suarez-Segovia et al., IEEE Electron Device Letters), and +0.12 V for 0.56 nm of its oxide (Zheng et al., IEEE Transactions on Electron Devices, 2022). No measured shift was compared for Ra.", "limits": "There is no silicon channel, gate metal or fixed charge, and the layer was put at the interface by hand. The potentials have no explicit long-range electrostatics. PET-MAD's energies favour large dipoles more than r²SCAN's do, so it probably exaggerates differences between layers. The slab's free faces can set its gap. The melt's height is fixed by an assumed volume for each oxide, which the added thickness mostly repeats.", "note": "This is one small glass. Its step scatters from glass to glass by 0.6 to 1.2 V, depending on the layer, so only the mean of many is a prediction. A state's shares are as the DFT code divides it among the atoms, and another division would give other shares.", "zero_of_the_shifts": "The blank only adds HfO₂ to HfO₂, which should shift nothing, yet its vacuum step lies 0.26 ± 0.05 V from that of the stack with no layer, for an unknown cause. So the zero of these shifts is unsure by about that much, and those from the blank were mostly more negative than the measured ones.", "threshold_shift_of_all_cells_V": {"mean": -0.494, "standard_error": 0.077, "cells": 127, "mean_from_the_stack_with_no_layer": -0.227}, "r2SCAN": {"vacuum_step_hafnia_less_silica_eV": 0.925, "slab_gap_eV": 3.188, "highest_filled_state_shares": {"Si": 0.0, "O": 0.94, "Hf": 0.04, "Al": 0.0, "Ra": 0.02}, "lowest_empty_state_shares": {"Si": 0.29, "O": 0.68, "Hf": 0.01, "Al": 0.01, "Ra": 0.01}, "threshold_shift_V": -3.007, "largest_force_left_eV_per_angstrom": 0.106, "dopants": {"Al": {"effective_coordination_number": 3.89, "oxygen_bond_angstrom": 1.771, "share_of_its_oxygens_on_Si": 0.58, "share_of_its_oxygens_on_Hf": 0.25}, "Ra": {"effective_coordination_number": 5.61, "oxygen_bond_angstrom": 2.75, "share_of_its_oxygens_on_Si": 0.27, "share_of_its_oxygens_on_Hf": 0.73}}, "Si_O_Si_bridges": 42, "oxygens_on_one_Si": 11, "O_O_bonds": 0}, "structure_from_the_learned_potentials": {"cell_angstrom": [10.5, 10.5, 29.0], "elements": "Si Si Si O O Si O Si O O O O O Si O Si O Si O O O Si O O Si O O O O O Si Si Si O Si Si O Si O O O O Si O Si O O O O O Si Si O O O Si Si O O O Si O O Si O O O O O O O O Hf O O O Hf O O O O O O O O O O O Hf Hf O O O O Hf O Hf Hf Hf Hf Hf O O O O Hf O Hf O Hf Hf O O O O Hf O O Hf O Hf Hf Hf O O Hf Hf O Hf Hf O O O O Hf O O O O O O O O O O Al Ra Ra O O O O O O O O O Ra Ra Al Al Al", "tags": "100000100111101010100010000011111100110000011010001111111110111101101000122212212212222111111221112121211212122211211122211221112212212111221221111111111111111111", "positions_angstrom": [[4.37, 6.564, 13.976], [4.351, 6.326, 8.738], [2.448, 8.462, 7.89], [2.838, 4.144, 6.05], [7.627, 9.33, 5.192], [5.653, 1.527, 7.639], [5.195, 0.687, 8.934], [7.677, 0.293, 5.886], [6.146, 0.677, 6.32], [1.979, 7.402, 11.974], [8.202, 7.984, 12.535], [3.843, 6.591, 10.251], [5.351, 6.608, 15.269], [7.079, 5.138, 5.992], [7.965, 10.087, 11.069], [1.261, 4.443, 6.299], [1.457, 2.902, 10.101], [0.442, 7.311, 6.24], [4.449, 9.412, 10.841], [1.574, 8.473, 6.506], [0.241, 3.421, 5.498], [9.214, 2.897, 5.815], [8.88, 3.169, 13.523], [8.537, 1.519, 5.155], [8.112, 7.9, 5.822], [5.745, 7.101, 8.58], [7.882, 7.853, 7.443], [10.353, 6.924, 7.691], [9.73, 4.389, 9.998], [10.492, 10.39, 11.687], [10.396, 7.754, 9.151], [9.441, 10.384, 10.464], [7.649, 4.175, 13.132], [10.053, 6.899, 10.483], [7.291, 6.694, 8.432], [4.309, 4.074, 6.728], [6.171, 9.834, 12.909], [7.736, 9.521, 12.577], [3.362, 9.729, 8.238], [4.557, 2.524, 7.04], [8.149, 4.062, 5.43], [8.451, 0.153, 7.304], [8.473, 1.536, 8.172], [9.83, 9.229, 9.313], [3.989, 10.421, 9.639], [7.405, 5.312, 7.584], [1.594, 7.971, 9.351], [3.285, 7.091, 7.804], [7.002, 2.208, 8.242], [9.685, 7.836, 5.388], [4.702, 9.279, 12.472], [8.987, 5.656, 10.681], [7.756, 6.32, 9.899], [4.365, 5.11, 13.248], [6.356, 3.523, 12.382], [4.741, 3.597, 12.753], [2.552, 2.284, 11.129], [9.231, 1.228, 9.577], [3.89, 3.22, 11.401], [4.376, 4.826, 8.163], [2.284, 6.795, 10.571], [7.08, 4.732, 14.525], [1.615, 5.41, 10.211], [0.788, 4.217, 9.499], [0.984, 4.418, 7.919], [2.96, 0.928, 10.331], [4.704, 7.713, 12.889], [9.368, 2.627, 7.412], [8.427, 5.311, 12.172], [7.318, 6.586, 5.257], [1.026, 5.926, 5.662], [5.529, 4.662, 5.802], [1.309, 9.674, 19.728], [3.838, 6.415, 22.022], [6.325, 1.169, 23.781], [3.838, 9.914, 22.024], [0.96, 1.478, 16.705], [6.367, 6.415, 21.824], [1.12, 6.411, 21.845], [5.156, 4.595, 20.201], [6.324, 4.666, 23.779], [3.525, 1.161, 23.842], [10.464, 2.896, 18.142], [8.765, 8.163, 23.845], [1.079, 4.662, 23.801], [6.325, 8.172, 23.774], [9.094, 2.908, 22.03], [0.159, 8.399, 13.877], [6.533, 10.07, 19.663], [1.008, 6.398, 19.671], [5.795, 8.188, 20.003], [7.632, 4.743, 19.697], [8.287, 7.125, 15.118], [6.367, 9.922, 21.82], [2.376, 6.412, 23.425], [2.254, 4.801, 19.388], [9.007, 4.591, 18.197], [10.338, 4.036, 14.617], [10.212, 1.16, 22.325], [2.83, 1.214, 14.215], [7.618, 9.913, 23.409], [4.752, 6.396, 18.123], [1.121, 9.913, 21.844], [5.592, 10.372, 17.833], [1.394, 3.021, 15.329], [2.376, 2.911, 23.424], [7.376, 5.91, 17.461], [10.209, 4.66, 22.327], [8.228, 9.83, 18.59], [7.617, 6.413, 23.412], [2.376, 9.912, 23.425], [9.094, 9.911, 22.028], [10.445, 8.167, 20.246], [5.155, 1.23, 20.127], [6.369, 2.911, 21.822], [1.212, 3.136, 19.751], [3.632, 10.107, 13.363], [0.127, 1.146, 20.177], [7.617, 2.909, 23.411], [3.525, 8.162, 23.841], [4.956, 4.665, 22.305], [6.497, 2.984, 19.672], [6.138, 6.206, 19.455], [1.122, 2.906, 21.843], [3.84, 2.914, 22.026], [9.149, 1.17, 18.683], [4.085, 1.174, 18.303], [10.284, 4.578, 20.168], [4.955, 8.166, 22.303], [4.957, 1.164, 22.305], [3.118, 10.246, 19.289], [1.08, 8.164, 23.802], [8.763, 4.659, 23.843], [2.022, 7.896, 18.835], [10.21, 8.162, 22.327], [0.615, 10.388, 17.983], [2.333, 2.256, 18.28], [1.934, 2.018, 12.581], [1.081, 1.164, 23.802], [8.767, 1.159, 23.843], [9.462, 1.111, 16.554], [9.095, 6.412, 22.033], [3.524, 4.664, 23.84], [5.248, 2.814, 17.999], [0.119, 5.918, 13.796], [7.04, 6.06, 15.708], [7.093, 1.63, 15.669], [3.546, 4.521, 17.033], [9.331, 4.398, 16.134], [7.906, 2.752, 18.087], [2.837, 6.838, 14.559], [4.395, 2.565, 13.963], [8.625, 10.305, 13.72], [7.692, 1.289, 20.095], [0.957, 0.414, 14.681], [3.121, 0.907, 16.255], [10.341, 6.129, 18.079], [3.851, 8.475, 17.065], [9.591, 8.36, 16.973], [9.23, 7.221, 13.696], [10.394, 10.174, 13.458], [1.417, 7.164, 13.586]]}, "structure_after_r2SCAN": {"cell_angstrom": [10.5, 10.5, 29.0], "elements": "Si Si Si O O Si O Si O O O O O Si O Si O Si O O O Si O O Si O O O O O Si Si Si O Si Si O Si O O O O Si O Si O O O O O Si Si O O O Si Si O O O Si O O Si O O O O O O O O Hf O O O Hf O O O O O O O O O O O Hf Hf O O O O Hf O Hf Hf Hf Hf Hf O O O O Hf O Hf O Hf Hf O O O O Hf O O Hf O Hf Hf Hf O O Hf Hf O Hf Hf O O O O Hf O O O O O O O O O O Al Ra Ra O O O O O O O O O Ra Ra Al Al Al", "tags": "100000100111101010100010000011111100110000011010001111111110111101101000122212212212222111111221112121211212122211211122211221112212212111221221111111111111111111", "positions_angstrom": [[4.314, 6.457, 13.79], [4.351, 6.326, 8.738], [2.448, 8.462, 7.89], [2.838, 4.144, 6.05], [7.627, 9.33, 5.192], [5.653, 1.527, 7.639], [5.188, 0.695, 8.92], [7.677, 0.293, 5.886], [6.146, 0.677, 6.32], [1.945, 7.433, 11.909], [8.234, 7.924, 12.294], [3.83, 6.557, 10.236], [5.332, 6.453, 15.028], [7.079, 5.138, 5.992], [7.922, 10.076, 10.946], [1.261, 4.443, 6.299], [1.418, 2.831, 9.936], [0.442, 7.311, 6.24], [4.492, 9.344, 10.721], [1.574, 8.473, 6.506], [0.241, 3.421, 5.498], [9.214, 2.897, 5.815], [8.825, 3.026, 13.192], [8.537, 1.519, 5.155], [8.112, 7.9, 5.822], [5.745, 7.101, 8.58], [7.882, 7.853, 7.443], [10.353, 6.924, 7.691], [9.71, 4.384, 9.977], [10.487, 10.29, 11.59], [10.402, 7.749, 9.145], [9.42, 10.35, 10.403], [7.592, 4.054, 12.962], [10.067, 6.875, 10.454], [7.291, 6.694, 8.432], [4.309, 4.074, 6.728], [6.162, 9.715, 12.803], [7.722, 9.436, 12.441], [3.362, 9.729, 8.238], [4.557, 2.524, 7.04], [8.149, 4.062, 5.43], [8.451, 0.153, 7.304], [8.473, 1.536, 8.172], [9.815, 9.211, 9.231], [3.99, 10.406, 9.62], [7.405, 5.312, 7.584], [1.594, 7.953, 9.326], [3.285, 7.091, 7.804], [7.002, 2.208, 8.242], [9.685, 7.836, 5.388], [4.684, 9.211, 12.361], [8.98, 5.657, 10.667], [7.761, 6.323, 9.881], [4.283, 5.056, 12.967], [6.321, 3.54, 12.076], [4.721, 3.555, 12.507], [2.504, 2.262, 11.001], [9.254, 1.225, 9.546], [3.86, 3.178, 11.157], [4.376, 4.826, 8.163], [2.275, 6.759, 10.557], [6.98, 4.464, 14.383], [1.613, 5.36, 10.223], [0.762, 4.2, 9.487], [0.984, 4.418, 7.919], [2.914, 0.859, 10.291], [4.628, 7.648, 12.743], [9.368, 2.627, 7.412], [8.388, 5.324, 12.143], [7.318, 6.586, 5.257], [1.026, 5.926, 5.662], [5.529, 4.662, 5.802], [1.293, 9.529, 19.377], [3.822, 6.278, 21.668], [6.309, 1.032, 23.428], [3.822, 9.778, 21.67], [0.9, 1.346, 16.438], [6.351, 6.279, 21.471], [1.104, 6.274, 21.492], [5.148, 4.446, 19.857], [6.308, 4.53, 23.425], [3.509, 1.024, 23.488], [10.442, 2.759, 17.817], [8.748, 8.026, 23.491], [1.063, 4.525, 23.448], [6.309, 8.035, 23.421], [9.078, 2.771, 21.676], [0.084, 8.247, 13.778], [6.5, 9.937, 19.304], [0.969, 6.266, 19.314], [5.772, 8.059, 19.619], [7.628, 4.576, 19.378], [8.196, 6.927, 14.822], [6.35, 9.785, 21.467], [2.36, 6.276, 23.071], [2.221, 4.676, 19.078], [8.998, 4.434, 17.877], [10.366, 3.834, 14.268], [10.196, 1.023, 21.971], [2.8, 1.202, 14.028], [7.601, 9.776, 23.056], [4.801, 6.194, 17.785], [1.105, 9.776, 21.49], [5.598, 10.285, 17.47], [1.43, 2.879, 15.05], [2.36, 2.774, 23.071], [7.423, 5.784, 17.182], [10.193, 4.523, 21.974], [8.187, 9.697, 18.256], [7.601, 6.276, 23.058], [2.36, 9.776, 23.072], [9.078, 9.774, 21.674], [10.406, 8.024, 19.888], [5.113, 1.105, 19.781], [6.353, 2.774, 21.468], [1.189, 3.014, 19.421], [3.606, 10.102, 13.142], [0.097, 1.01, 19.842], [7.601, 2.773, 23.057], [3.508, 8.025, 23.487], [4.94, 4.528, 21.952], [6.457, 2.851, 19.313], [6.143, 6.058, 19.124], [1.106, 2.77, 21.489], [3.824, 2.777, 21.672], [9.108, 1.012, 18.356], [4.067, 1.05, 17.967], [10.247, 4.445, 19.817], [4.939, 8.029, 21.95], [4.941, 1.028, 21.951], [3.1, 10.077, 18.922], [1.064, 8.027, 23.448], [8.747, 4.523, 23.489], [1.942, 7.759, 18.439], [10.194, 8.026, 21.973], [0.54, 10.262, 17.676], [2.309, 2.115, 17.984], [1.839, 2.115, 12.435], [1.065, 1.027, 23.448], [8.751, 1.022, 23.49], [9.439, 1.005, 16.213], [9.078, 6.275, 21.679], [3.507, 4.527, 23.486], [5.22, 2.683, 17.626], [0.126, 5.762, 13.522], [6.986, 5.885, 15.47], [7.003, 1.564, 15.416], [3.428, 4.399, 16.722], [9.383, 4.21, 15.768], [7.883, 2.615, 17.751], [2.802, 6.705, 14.424], [4.414, 2.497, 13.693], [8.6, 10.195, 13.58], [7.656, 1.155, 19.76], [0.966, 0.308, 14.437], [3.14, 0.8, 15.965], [10.346, 5.944, 17.709], [3.896, 8.316, 16.83], [9.554, 8.187, 16.72], [9.18, 7.04, 13.458], [10.354, 10.017, 13.351], [1.368, 7.054, 13.492]]}, "run_times": ["melt and quench of 2 cells with the learned potential PET-MAD, 64 runs (162 atoms): 1,942 to 4,843 s each on 4 vCPUs (AMD EPYC, Intel Xeon).", "r²SCAN relaxation, 128 runs (162 atoms): 213 to 3,487 s each on 16 vCPUs (AMD EPYC, Intel Xeon).", "HSE06 single point, 4 runs (162 atoms): 489 to 642 s each on 16 vCPUs (AMD EPYC)."]}